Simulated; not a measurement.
{"material": "amorphous Si₆₅H₃₅ at 1.953 g/cm³", "family": "covalent amorphous films", "design": {"base": "Si", "second": "H", "second_percent": 35, "third": null, "third_percent": 0, "fourth": null, "fourth_percent": 0, "packing": 91}, "nominal_atomic_percent": {"H": 35.0, "Si": 65.0}, "method": "Learned potentials (NEPs) cooled 6 melts of about 132 atoms (starting temperature 2000 to 2300 K) at 4.6 to 300 K/ps, at the design's density. Of several coolings of each, the amorphous one of lowest energy was annealed by the learned potential PET-MAD. The amorphous ones were 6 from NEP89. r²SCAN+rVV10 then relaxed each glass's atoms at 0 K. Springs hindered gas molecules from forming while it was hot, and where there is Si they also hinder any O from bonding to C or H. The density is an input. So fast a quench leaves far more dangling bonds than a real film has, and the composition may really crystallise or unmix. VASP then calculated the cells in r²SCAN+rVV10 at one k-point, without spin. A learned potential proposes how the ions follow a strain or a field, and directions in which it slides are pinned. That can leave one cell's modulus a fifth too high. The moduli are Voigt's averages, an upper bound. Neighbours are counted within 0.4 Å of the sum of their covalent radii but not across four-membered rings, and their means are over the atoms other than hydrogen. The mean bond length averages each kind of bond's median, and leaves out bonds to hydrogen. The formation energy is from the elements' crystals and molecules, with no correction. The electrons' responses are plain r²SCAN's. The spectrum is of independent electrons on a finer mesh, with the empty bands raised by HSE06's shift. The index is at 633 nm, from ε∞ in a finite field, with that spectrum's dispersion.", "check_against_measurements": {"summary": "Against measurements on deposited films, at their measured densities, this method's mean error, and its root-mean-square error in a change, were: Young's modulus 15% high and 31% (9 cases, and 4 with no value); index 31% high and 76% (10 cases, and 7 with no value); dielectric constant κ 4% low and 23% (13 cases, and 1 with no value). Over amorphous materials of all sorts, they were 1% high and 2% for 50 bond lengths, and 1% high and 13% for 53 coordination numbers. The index did no better than predicting no change. No formation energy or thermal conductivity was compared.", "properties": {"Young's modulus": {"bar": "missed, with an error in a change of 31%, against a bar of 22% and 143% for predicting no change", "least_change_taken_as_resolved": "37%"}, "dielectric constant κ": {"bar": "missed, with an error in a change of 23%, against a bar of 15% and 40% for predicting no change", "least_change_taken_as_resolved": "27%"}, "mean bond length": {"bar": "missed, with an error in a change of 2.7% among films, against a bar of 2% and 22% for predicting no change", "least_change_taken_as_resolved": "4%"}, "mean coordination number": {"bar": "missed, with an error in a change of 13% (15% among films), against a bar of 10% and 69% for predicting no change", "least_change_taken_as_resolved": "17%"}}, "failed": {"refractive index": "an error in a change of 76%, against a bar of 3.5% and 18% for predicting no change"}}, "density_g_per_cm3": {"mean": 1.953, "standard_error": 0.0, "cells": 6}, "youngs_modulus_gpa": {"mean": 68.438, "standard_error": 1.912, "cells": 6}, "refractive_index": {"mean": 3.315, "standard_error": 0.003, "cells": 2}, "static_dielectric_constant": {"mean": 10.294, "standard_error": 0.086, "cells": 2}, "mean_coordination": {"mean": 4.0, "standard_error": 0.005, "cells": 6}, "mean_bond_length_angstrom": {"mean": 2.348, "standard_error": 0.002, "cells": 6}, "formation_energy_ev_per_atom": {"mean": 0.198, "standard_error": 0.003, "cells": 6}, "pressure_gpa": {"mean": 1.025, "standard_error": 0.212, "cells": 6}, "neighbours": {"H": {"Si": {"number": 1.007, "median_distance_angstrom": 1.492}}, "Si": {"H": {"number": 0.542, "median_distance_angstrom": 1.492}, "Si": {"number": 3.458, "median_distance_angstrom": 2.348}}}, "notes_on_the_results": {"remarks": ["Cell 3 gave no response to a field. Its gap in r²SCAN is under 0.25 eV, which is too narrow for a finite field.", "Cell 4 gave no response to a field. Its gap in r²SCAN is under 0.25 eV, which is too narrow for a finite field.", "HSE06's highest filled and lowest empty levels at Γ, which may be a defect's, lie 0.84, 0.81, 0.39, 0.17 eV apart in the cells. It puts the six levels on each side of the gap 0.40 eV further apart, on average, than r²SCAN does.", "The cells' own indices are 3.319, 3.312.", "These cells' mean spectrum absorbs at the index's wavelength (α is about 50,000 cm⁻¹), so that figure is the real part."]}, "run_times": ["melt and quenches on learned NEPs in LAMMPS, and an anneal on PET-MAD-S 1.6, 6 runs (131 to 132 atoms): 4,060 to 4,914 s each on 4 vCPUs (Intel Xeon).", "r²SCAN+rVV10 relaxation in VASP, 6 runs (131 to 132 atoms): 301 to 1,218 s each on 16 vCPUs (AMD EPYC, Intel Xeon).", "r²SCAN response to a field in VASP, 2 runs (131 to 132 atoms): 614 to 649 s each on 16 vCPUs (Intel Xeon).", "r²SCAN+rVV10 force constants in VASP, 2 runs (131 to 132 atoms): 274 to 323 s each on 16 vCPUs (Intel Xeon).", "r²SCAN+rVV10 elastic constants in VASP, 6 runs (131 to 132 atoms): 488 to 1,387 s each on 16 vCPUs (AMD EPYC, Intel Xeon).", "HSE06 levels in VASP, 4 runs (131 to 132 atoms): 85 to 239 s each on 16 vCPUs (AMD EPYC, Intel Xeon).", "r²SCAN optical spectrum in VASP, 4 runs (131 to 132 atoms): 256 to 439 s each on 16 vCPUs (AMD EPYC).", "r²SCAN response to a field in VASP, with no result, 2 runs: 41 to 86 s each on 16 vCPUs (AMD EPYC)."]}